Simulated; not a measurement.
{"reaction": "Cr(PF3)4 → Cr(PF3)3 + PF3", "what": "Loss of PF3 from tetrakis(trifluorophosphine)chromium as a neutral molecule, in the gas", "ligands": {"PF3": "trifluorophosphine"}, "about": "Each species is calculated as one uncharged molecule in vacuum, in its lowest form found, whatever its form in a real solid, liquid or vapour. Molecules are chosen to fill series, and some have never been made.", "series": ["Loss of PF3 from M(PF3)4 as a neutral molecule, in the gas", "Loss of PF3 from Cr(PF3)ₙ as a neutral molecule, in the gas"], "method": {"program": "The DFT code, in Gaussian basis sets, with all electrons and scalar relativity (X2C).", "structures": "Shapes, conformers and spins were searched with the learned potential OrbMol-v2. The lowest few of each spin were then relaxed in PBE0-D3(BJ), which also gave the harmonic vibrations. That used x2c-TZVPPall on C and H, and the energies' basis on other atoms.", "energies": "Single points on those structures, each with a search for lower electronic states, in x2c-TZVPPall (quadruple zeta from K on) with added diffuse functions, and with no counterpoise correction. Open shells are unrestricted, and so is a singlet where that lowers it. Each species has the spin that is lowest in ωB97M-V, which is the main method. ωB97M(2) is a double hybrid. Its second-order term can fail badly for a partly filled d shell, above all in the first row.", "CCSD(T)": "On restricted Hartree–Fock orbitals, in x2c-TZVPPall, plus MP2's change on going to x2c-QZVPPall with added diffuse functions. Hf to Hg instead have cc-pwCVTZ-PP and cc-pwCVQZ-PP, with core potentials. The valence is correlated, with any shells just under it, and the rest is frozen. It isn't extrapolated to a complete basis.", "thermal_terms": "An ideal gas at 1 bar, of rigid rotors with PBE0-D3(BJ)'s unscaled harmonic vibrations. The entropy of modes under about 100 cm⁻¹ is damped by Grimme's formula. Only one conformer counts, so entropies and free energies of floppy molecules are rough. All the methods share these terms, and the spin–orbit shift.", "charges_and_bond_orders": "Intrinsic charges and spin populations come from the DFT code's own form of intrinsic atomic orbitals, and bond orders are Wiberg–Mayer indices in similar orbitals.", "spin_orbit_coupling": "Only degenerate radicals' first-order lowering is counted, from their PBE0 orbitals, or for a free atom from the DFT code's built-in PBE atom."}, "check_against_measurements": "On 25 measured binding enthalpies of neutral ligands (mostly CO on transition metals, and amines and ethers on group 13), ωB97M-V is off by a mean of 13 kJ/mol (12%), and misses the marks that were set beforehand. Its changes between like molecules are 52% off, and 23 of the 27 clear ones have the right sign. The other methods' mean errors are PBE0-D3(BJ) 14% (a miss), r²SCAN-D4 17% (a miss), ωB97M(2) 27% (a miss), CCSD(T) 9.9% on 18. CCSD(T)'s leaves out 2 cases with a free Cu atom or opposed spins, withheld by a rule made after this check showed that such values can be far off.", "check_of_the_search": "Of 139 random reactions that were searched again, with 2.5 times the effort and other random starts, 0 of 263 species and 2 of 32 saddles came out over 4 kJ/mol lower. The largest fall in a barrier was 41 kJ/mol (13%). The reaction enthalpies moved by a mean of 0.1 kJ/mol (0.04%). That leaves out 1 whose repeat hadn't ended.", "doubts": ["Some of these results are doubtful; see the notes after them."], "products_less_reactants": {"enthalpy_at_298_K_kJ_per_mol": {"ωB97M-V": 123.6, "PBE0-D3(BJ)": 120.4, "r²SCAN-D4": 162.7, "ωB97M(2)": 238.3, "CCSD(T)": 174.0}, "agreement": "The 5 values agree on its sign. They span 118 kJ/mol, or 95% of ωB97M-V's.", "its_parts_kJ_per_mol": {"ωB97M-V electronic energy": 132.8, "spin–orbit shift": 0.0, "PBE0-D3(BJ) zero-point energy": -12.3, "heating to 298 K": 3.1}, "PBE0-D3(BJ)_entropy_at_298_K_J_per_mol_K": 227, "ωB97M-V_Gibbs_energy_at_1_bar_kJ_per_mol": {"298 K": 56, "500 K": 9, "700 K": -36}, "D3(BJ)_dispersion's_part_of_PBE0's_value_kJ_per_mol": 27.7}, "the_broken_bond_in_PBE0-D3(BJ)": {"ligand": "PF3", "distances_Å": {"Cr–P": 2.206}, "bond_order": 0.74, "relaxed_force_constant_N_per_m": 163, "ligand's_intrinsic_charge_e": 0.06, "ligand's_Bader_charge_e": -0.13, "electronic_energy_to_part_the_unrelaxed_fragments_kJ_per_mol": 247, "their_relaxation_afterwards_kJ_per_mol": {"the rest": -117, "the ligand": -1}}, "ceilings_on_the_rate": {"method": "A rough ceiling, as no path was searched: the equilibrium constant, times the rate at which the two products would rejoin if every collision of hard spheres 5 Å across did so, and at most kT/h. A barrier to rejoining, a change of spin or the need to line up makes the real rate lower, perhaps by powers of ten. It's the forward rate alone, in the high-pressure limit, so a small molecule at a reactor's pressure can be far slower, and a surface far faster. The rates aren't checked against measurements, and an error of 10 kJ/mol changes one 8-fold at 300 °C. The methods share their entropies, whose error can be tenfold too, and isn't in the spread.", "200 °C": {"log10_of_the_rate_per_s": {"ωB97M-V": 7.9, "PBE0-D3(BJ)": 8.3, "r²SCAN-D4": 3.6, "ωB97M(2)": -4.7, "CCSD(T)": 2.4}, "spread_across_methods_in_powers_of_ten": 13.0, "in_ωB97M-V": {"set_by": "the products' parting", "ΔH_kJ_per_mol": 122, "log10_of_the_prefactor_of_exp(−ΔH/RT)_per_s": 21.4}}, "300 °C": {"log10_of_the_rate_per_s": {"ωB97M-V": 10.3, "PBE0-D3(BJ)": 10.6, "r²SCAN-D4": 6.7, "ωB97M(2)": -0.2, "CCSD(T)": 5.7}, "spread_across_methods_in_powers_of_ten": 10.7, "in_ωB97M-V": {"set_by": "the products' parting", "ΔH_kJ_per_mol": 121, "log10_of_the_prefactor_of_exp(−ΔH/RT)_per_s": 21.3}}, "400 °C": {"log10_of_the_rate_per_s": {"ωB97M-V": 11.9, "PBE0-D3(BJ)": 12.2, "r²SCAN-D4": 8.9, "ωB97M(2)": 3.0, "CCSD(T)": 8.0}, "spread_across_methods_in_powers_of_ten": 9.2, "in_ωB97M-V": {"set_by": "the products' parting", "ΔH_kJ_per_mol": 119, "log10_of_the_prefactor_of_exp(−ΔH/RT)_per_s": 21.2}}}, "species": [{"species": "Cr(PF3)4", "name": "tetrakis(trifluorophosphine)chromium", "formula": "CrF12P4", "spin": "singlet", "spins_tried": ["singlet", "triplet", "quintet"], "electronic_energies_of_other_low_spins_over_this_one_kJ_per_mol": {"quintet": {"ωB97M-V": 23.2, "PBE0-D3(BJ)": 8.0, "r²SCAN-D4": 37.1, "ωB97M(2)": 111.5}, "triplet": {"ωB97M-V": 38.7, "PBE0-D3(BJ)": 26.9, "r²SCAN-D4": 42.8, "ωB97M(2)": 84.4}}, "starts_relaxed": {"by the learned potential": 54, "by DFT, until clearly higher": 9}, "in_PBE0-D3(BJ)": {"bonds_to_the_centre": [{"ligand": "PF3", "count": 2, "distances_Å": {"Cr–P": 2.123}, "bond_order": 1.01, "relaxed_force_constant_N_per_m": 240, "ligand's_intrinsic_charge_e": 0.0}, {"ligand": "PF3", "count": 2, "distances_Å": {"Cr–P": 2.206}, "bond_order": 0.74, "relaxed_force_constant_N_per_m": 163, "ligand's_intrinsic_charge_e": 0.06}], "angles_degrees": {"P–Cr–P": [91, 92, 93, 176]}, "centre's_charge_e": {"intrinsic": -0.11, "Bader": 0.66}, "dipole_moment_D": 3.16, "highest_filled_level_eV": -7.25, "orbital_gap_eV": 3.95, "zero_point_energy_kJ_per_mol": 114.7, "entropy_at_298_K_J_per_mol_K": 605, "strongest_harmonic_infrared_bands_[cm⁻¹,km/mol]": [[514, 367], [841, 863], [868, 404], [878, 943], [926, 429]], "atoms_Å": "Cr 0.000 0.000 0.000; F -0.051 1.817 -2.681; P 0.149 0.382 -2.083; F 1.442 0.040 -2.899; F -0.872 -0.360 -3.023; F 2.690 -1.645 -0.955; P 1.363 -1.727 -0.160; F 1.937 -2.346 1.160; F 0.813 -3.052 -0.789; F -1.244 3.028 -0.372; P -1.465 1.629 0.257; F -1.807 2.096 1.713; F -2.933 1.397 -0.238; F 3.059 1.061 -0.091; P 1.612 1.303 0.460; F 1.561 2.834 0.132; F 2.007 1.445 1.977"}}, {"species": "Cr(PF3)3", "name": "tris(trifluorophosphine)chromium", "formula": "CrF9P3", "spin": "quintet", "⟨S²⟩_in_ωB97M-V": 6.088, "spins_tried": ["singlet", "triplet", "quintet"], "electronic_energies_of_other_low_spins_over_this_one_kJ_per_mol": {"singlet": {"ωB97M-V": 12.9, "PBE0-D3(BJ)": 34.5, "r²SCAN-D4": -3.3, "ωB97M(2)": -85.0}, "triplet": {"ωB97M-V": 60.9, "PBE0-D3(BJ)": 64.3, "r²SCAN-D4": 49.6, "ωB97M(2)": 25.0}}, "starts_relaxed": {"by the learned potential": 54, "by DFT, until clearly higher": 9}, "in_PBE0-D3(BJ)": {"bonds_to_the_centre": [{"ligand": "PF3", "count": 1, "distances_Å": {"Cr–P": 2.267}, "bond_order": 0.64, "relaxed_force_constant_N_per_m": 147, "ligand's_intrinsic_charge_e": -0.15}, {"ligand": "PF3", "count": 2, "distances_Å": {"Cr–P": 2.303}, "bond_order": 0.64, "relaxed_force_constant_N_per_m": 121, "ligand's_intrinsic_charge_e": -0.03}], "angles_degrees": {"P–Cr–P": [97, 98, 163]}, "centre's_charge_e": {"intrinsic": 0.22, "Bader": 0.64}, "centre's_intrinsic_spin_population": 4.0, "dipole_moment_D": 1.69, "highest_filled_level_eV": -5.49, "orbital_gap_eV": 2.57, "zero_point_energy_kJ_per_mol": 79.9, "entropy_at_298_K_J_per_mol_K": 559, "strongest_harmonic_infrared_bands_[cm⁻¹,km/mol]": [[489, 488], [838, 1204], [863, 289], [873, 496], [898, 330]], "atoms_Å": "Cr 0.000 0.000 0.000; F 2.239 2.442 -0.849; P 0.968 1.611 -1.266; F 1.444 1.415 -2.754; F -0.024 2.803 -1.490; F 0.158 0.291 3.469; P 0.545 0.868 2.062; F 0.059 2.328 2.326; F 2.073 1.015 2.342; F -2.038 -0.228 -2.572; P -1.073 -1.102 -1.712; F -0.140 -1.682 -2.820; F -2.015 -2.353 -1.597"}}, {"species": "PF3", "name": "phosphorus trifluoride", "formula": "F3P", "smiles": "FP(F)F", "spin": "singlet"}], "notes_on_the_results": {"doubts": ["ωB97M-V's reaction energy is 50 kJ/mol below CCSD(T)'s 183 (both electronic), so the main value is unsure.", "The reaction energy by ωB97M(2) lies 76 kJ/mol outside the range of ωB97M-V, PBE0-D3(BJ) and r²SCAN-D4. Either side may be wrong, as where one determinant describes a species badly.", "The methods disagree on the spin of Cr(PF3)3: the singlet is lower in r²SCAN-D4 and ωB97M(2). Every value is for the quintet."]}, "run_times": ["search over shapes, conformers and spins, with the learned potential OrbMol-v2, 3 runs (4 to 17 atoms): 13 to 142 s each on 4 vCPUs (AMD EPYC, Intel Xeon).", "PBE0-D3(BJ) relaxations and vibrations, in the DFT code (17 atoms): 12,234 s on 16 vCPUs (AMD EPYC).", "single points in four functionals, with PBE0's charges and bond orders, in the DFT code, 3 runs (17 atoms): 283 to 776 s each on 16 vCPUs (AMD EPYC).", "PBE0-D3(BJ) relaxations and vibrations, in the DFT code (13 atoms): 12,398 s on 8 vCPUs (AMD EPYC).", "single points in four functionals, with PBE0's charges and bond orders, in the DFT code, 3 runs (13 atoms): 259 to 1,080 s each on 8 vCPUs (AMD EPYC).", "PBE0-D3(BJ) relaxations and vibrations, in the DFT code (4 atoms): 23 s on 4 vCPUs (AMD EPYC).", "single points in four functionals, with PBE0's charges and bond orders, in the DFT code (4 atoms): 13 s on 4 vCPUs (AMD EPYC).", "CCSD(T) in a triple-zeta basis, and MP2 in a quadruple-zeta one, in the DFT code, 2 runs (13 to 17 atoms): 71 to 147 s each on one H200.", "CCSD(T) in a triple-zeta basis, and MP2 in a quadruple-zeta one, in the DFT code (4 atoms): 8 s on 4 vCPUs (AMD EPYC).", "PBE0-D3(BJ) single points of the two unrelaxed fragments, in the DFT code (13 atoms): 41 s on 8 vCPUs (AMD EPYC)."]}